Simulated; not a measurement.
{"formula": "Mo3CoB3", "space_group": "Cmcm", "property": "core-level shift in X-ray photoemission", "of": {"line": "Co 2p", "reference": "CoTe₂, in space group 164"}, "method": {"name": "r²SCAN without spin–orbit coupling, with a core electron lifted to the Fermi level on one atom in a supercell of 70 atoms, and the valence electrons relaxed (ΔSCF). Our own script subtracts the reference crystal's result", "program": "VASP 6.6.1", "known_error": "In our tests on 43 lines of metals it missed the measured shifts by 0.3 eV on average, and Pd's and Pt's in intermetallics were about 0.6 too high."}, "notes": ["A positive shift is a higher binding energy than the reference's. The initial-state part is from the level's depth in the ground state, and the screening part is positive where the hole is screened less well than in the reference. Satellites, vibrations and surfaces are left out.", "The level's depth is from the crystal's own cell, and the screening part from two runs of the supercell with the same settings, with the hole and without. There the hole's atom is a species of its own, and the others may have softer PAW files.", "The reference was calculated at its structure as relaxed in r²SCAN+rVV10."], "values": {"binding_energy_from_the_fermi_level_eV": 778.39, "binding_energy_shift_eV": 0.33, "initial_state_part_eV": 0.52, "screening_part_eV": -0.19, "counted_from": "the Fermi level", "reference_counted_from": "the Fermi level"}, "structure": {"cell": {"a": 3.152, "b": 8.424, "c": 10.732}, "sites": [["Mo", "4c", 0, 0.0006, 0.25], ["Mo", "8f", 0, 0.2879, 0.107], ["Co", "4a", 0, 0, 0], ["B", "4c", 0, 0.7063, 0.25], ["B", "8f", 0, 0.4147, 0.6027]], "relaxed_in": "r²SCAN", "starting_structure": "a calculated one from the Materials Project"}, "ground_state": {"method": "r²SCAN", "program": "our DFT code", "energy_above_hull_meV_per_atom": 0, "magnetic_order": "none"}, "run_times": {"this_property": ["VASP, r²SCAN ground state with its core levels, 2 runs: 1.9 min (3 atoms, 3,600 k-points) and 3.8 min (14 atoms, 648 k-points) on 16 vCPUs (AMD EPYC).", "VASP, r²SCAN ΔSCF core-level binding energy from a ground state and a core-hole run, 2 runs: 18 min (54 atoms, 25 k-points) and 49 min (70 atoms, 45 k-points) on 16 vCPUs (AMD EPYC).", "Together these used 19 vCPU-hours.", "Its runs, timed or not, include those on its reference."]}}